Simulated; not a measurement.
{"material": "amorphous Hf₅₉Ti₂₉Y₁₂ oxide", "nominal_atomic_percent": {"Hf": 20.07, "O": 65.99, "Ti": 9.86, "Y": 4.08}, "how_its_cells_were_made": "The learned potential PET-MAD-S 1.6 cooled 6 melts of about 100 atoms (starting temperature 4000 to 4500 K) at 91 to 260 K/ps, with its pressure corrected to DFT's, to 45% of their starting temperature, and then to 300 K in a few ps. VASP, in r²SCAN+rVV10 without spin, then relaxed each glass's atoms and volume at 0 K. Springs kept the hot anions from pairing. So fast a quench leaves more disorder than a real glass has, and the composition may really crystallise or unmix.", "cell": "Number 5 of 6. One cell's values scatter about the glass's.", "atoms_in_the_cell": {"Hf": 20, "O": 66, "Ti": 10, "Y": 4}, "structure": {"method": "A learned potential's quench, last relaxed in r²SCAN+rVV10 by our DFT code.", "cubic_cell_side_angstrom": 10.573, "positions_angstrom": {"Hf": [[4.31, 10.2, 1.02], [2.96, 4.95, 9.47], [0.75, 4.45, 1.39], [6.23, 8.96, 6.92], [2.47, 4.91, 4.08], [6.39, 5.03, 9.89], [1.23, 6.63, 6.47], [7.51, 3.45, 6.7], [8.59, 6.27, 1.95], [1.49, 2.72, 6.9], [4.6, 2.93, 1.43], [5.71, 4.58, 4.04], [0.24, 7.5, 10.22], [2.13, 0.97, 3.62], [2.29, 1.55, 9.97], [8.03, 3.05, 1.11], [4.94, 1.48, 6.16], [4.31, 6.93, 1.07], [1.62, 7.82, 2.68], [7.15, 0.13, 2.36]], "O": [[8.24, 4.92, 0.23], [7.8, 8.14, 2.61], [8.72, 10.18, 1.08], [6.3, 10.16, 8.6], [6.32, 10.51, 0.44], [7.84, 4.55, 8.4], [0.71, 7.7, 8.21], [8.02, 1.71, 9.97], [6.39, 6.65, 0.52], [1.3, 1.06, 8.16], [2.4, 3.51, 0.56], [2.42, 8.38, 6.48], [6.35, 3.89, 2.25], [8.78, 4.34, 5.33], [8.75, 1.94, 5.88], [1.71, 6.81, 4.49], [6.24, 3.16, 10.53], [0.5, 5.35, 9.72], [6.53, 5.34, 6.16], [2.96, 10.21, 9.99], [7.43, 7.96, 5.3], [4.84, 8.49, 10.42], [4.9, 4.78, 8.42], [2.15, 9.56, 3.96], [9.76, 9.17, 9.33], [6.25, 2.13, 7.76], [6.6, 0.08, 5.79], [8.2, 1.87, 2.66], [5.61, 9.32, 2.73], [9.81, 9.17, 5.76], [10.47, 8.91, 2.96], [7.72, 7.92, 8.03], [0.57, 0.84, 0.16], [4.99, 6.56, 3.0], [0.26, 0.94, 2.81], [10.04, 3.13, 7.95], [9.49, 6.69, 3.98], [0.14, 6.42, 1.62], [9.7, 6.66, 6.61], [2.3, 3.28, 8.7], [4.43, 1.62, 10.23], [8.93, 7.33, 0.22], [9.35, 4.28, 2.36], [8.65, 10.29, 7.51], [3.87, 0.62, 4.66], [4.3, 10.12, 6.97], [2.84, 5.99, 7.63], [5.49, 1.32, 2.21], [4.96, 8.31, 5.16], [5.05, 7.47, 7.7], [3.42, 2.62, 6.46], [0.99, 8.86, 0.86], [2.64, 6.87, 10.21], [1.2, 3.61, 3.15], [4.46, 4.96, 0.32], [1.33, 4.61, 5.88], [10.06, 3.19, 0.16], [4.11, 5.33, 5.26], [6.11, 2.93, 5.22], [7.23, 5.93, 3.68], [2.95, 1.14, 1.75], [2.47, 5.88, 2.22], [1.06, 1.81, 5.15], [8.38, 10.28, 3.96], [3.32, 8.53, 1.91], [3.96, 3.71, 3.25]], "Ti": [[6.15, 7.81, 3.68], [4.7, 5.84, 6.95], [9.61, 4.26, 9.29], [6.26, 1.25, 9.48], [9.16, 8.56, 4.1], [3.47, 9.36, 5.37], [8.43, 0.2, 5.77], [9.44, 8.48, 7.6], [10.46, 10.3, 1.48], [8.34, 6.1, 5.36]], "Y": [[9.82, 2.74, 3.99], [7.26, 8.65, 10.18], [3.21, 8.55, 8.65], [9.82, 0.87, 8.99]]}}, "density": {"method": "The volume that VASP's r²SCAN+rVV10 gave after the learned potential's quench.", "known_error": "It was 4% from the measured density (root mean square) in 45 oxide glasses and dense films.", "g_per_cm3": 7.67}, "thermal_conductivity": {"method": "Calculated by the harmonic theory of Allen and Feldman, in r²SCAN+rVV10 without spin, by our plane-wave PAW DFT code. That relaxed the cell's atoms again at its volume, to 0.003 eV/Å, and found its force constants by perturbation theory, at 500 eV and Γ. They were interpolated to 4×4×4 wavevectors, with the long-ranged forces of the Born charges. A mode's diffusivity sums its couplings to the others by the heat flux, and we gave that sum's delta function a Gaussian's standard deviation of 1.2 meV, which is four spacings of the lower half of the modes. The modes have Bose–Einstein statistics, and the structure is frozen at every temperature. Anharmonicity, the long free paths of sound waves, any electrons' heat and a film's interfaces are left out.", "known_error": "It usually reads low, and it failed its check on films. For about 55 bulk oxide glasses at room temperature, it gave a median 0.8 of the measured value, and 0.65 to 1.1 for eight in ten. About a quarter of those were measured as diffusivities, which we multiplied by our own heat capacities. For 19 oxide and nitride films the median was 0.8 too, but that range was 0.5 to 1.6, and it predicted the changes between one laboratory's films no better than assuming none. In–Zn and In–Ga–Zn oxides read 0.45 to 0.75, and no oxide of Hf or Zr could be checked. Other temperatures are nearly unchecked, and the cold values can be much lower still, as Si₃N₄'s was at 100 K.", "at_300_k_w_per_m_k": 0.891, "along_x_y_and_z_at_300_k_w_per_m_k": [0.908, 0.866, 0.899], "by_temperature_w_per_m_k": {"100 K": 0.394, "150 K": 0.574, "200 K": 0.714, "250 K": 0.817, "300 K": 0.891, "400 K": 0.984, "500 K": 1.04, "600 K": 1.07}}, "dielectric_response": {"method": "Perturbation theory in r²SCAN+rVV10 by our DFT code, on a shifted 2×2×2 mesh, with the ions' part from the harmonic modes at Γ. One soft mode can dominate that part in a cell.", "known_error": "These weren't themselves checked against measurements. In 356 oxide cells both constants were a median 2% above those of a method in VASP, whose static constant erred by about 25% against measured oxides. That one was 1.6 to 1.8 times too high for five of nine films with much La or Zr, and only 0.4 to 0.6 of the four highest measured constants, those of Nb₂O₅, SrTa₂O₆, LaLuO₃ and a bismuth borate.", "electronic_dielectric_constant": 4.73, "static_dielectric_constant": 20.6, "mean_born_charges_e": {"Hf": 5.14, "O": -2.51, "Ti": 4.68, "Y": 4.09}}, "notes_on_the_results": {"remarks": ["1 of the 6 melts showed Bragg peaks at first, and ended amorphous only when cooled again, faster."]}, "run_times": ["r²SCAN+rVV10 relaxation, perturbation theory with a field and Allen–Feldman sums in our DFT code (100 atoms): 890 s on 16 vCPUs (AMD EPYC)."]}